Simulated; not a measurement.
{"formula": "TaFeAl", "space_group": "Amm2", "property": "relaxed structure and formation energy", "method": {"name": "r²SCAN", "program": "dft", "known_error": "On magnetic metals in our tests, it missed measured formation enthalpies by 0.08 eV per atom and volumes by 2% on average. Its competing phases and elements may have used any of our builds. Put on one zero, their energies agreed within 0.13 meV per atom in nine of ten, but about one magnetic run in fifty ended in another state."}, "notes": ["A learned potential took the relaxation's first steps, and DFT finished it. No distortion of lower symmetry was looked for, except any that an order of spins or orbitals brings, so the crystal may be unstable against one.", "The values with spin–orbit coupling rest on a further run, with no atom moved and the spins started along c. All the others leave it out.", "The hull is built from a list of measured and predicted phases of these elements, in the same method. Most of those were relaxed by a learned potential and then loosely by DFT, which in a few left the potential's cell as it was.", "In our tests the cohesive energies of 22 transition metals missed by 0.4 eV per atom on average, and a compound carries its elements' errors in proportion.", "The states at the Fermi level are averaged over about 0.1 eV.", "A label such as Ta1 counts that element's sites, in the structure's order.", "The formation energy is relative to bcc Ta, ferromagnetic bcc Fe and fcc Al.", "Our list of phases has no other structure of this formula, so none was compared.", "The relaxed crystal is itself among the listed phases, one from the Materials Project.", "r²SCAN puts the magnetic metals Cr, Fe and Co too low in energy beside many of their compounds, so one that has been made can seem unstable, most of all where that element is among its competing phases. In our tests, the formation energies of CoSb, Co₂P, Zr₂Co, HfCo₂, FeGe, FeSi and Cr₃Si lay about 0.1 to 0.2 eV per atom above measured ones, but those of Pt's alloys with Cr or Fe (CrPt₃, FePt, FePt₃ and Fe₃Pt) lay about as far below.", "r²SCAN can give a metal moments that are too large, or that the real one lacks, and can choose the wrong order."], "values": {"formation_energy_eV_per_atom": -0.305, "energy_above_hull_meV_per_atom": 9, "cohesive_energy_eV_per_atom": 5.71, "band_gap_eV": 0.0, "states_at_fermi_level_per_eV_per_atom": 0.48, "unenhanced_sommerfeld_coefficient_mJ_per_K2_per_mol_of_atoms": 1.14, "density_g_per_cm3": 10.23, "volume_Å3_per_atom": 14.27, "magnetic_order": "ferrimagnetic", "kind_of_order_is_decided_in_this_method": true, "net_moment_μB_per_formula_unit": 0.96, "formation_energy_with_spin_orbit_eV_per_atom": -0.309, "band_gap_with_spin_orbit_eV": 0.0, "states_at_fermi_level_with_spin_orbit_per_eV_per_atom": 0.51, "dimensions_of_bonding": 3, "is_polar": true, "nearest_neighbours_Å": {"Fe–Fe": 2.37, "Al–Al": 2.41, "Fe–Al": 2.42, "Ta–Al": 2.83, "Ta–Fe": 2.85}, "neighbours": {"Ta1": "5 Al (1 at 2.83, 2 at 2.91 and 2 at 2.92 Å), 7 Fe (2 at 2.87, 4 at 2.89 and 1 at 2.94 Å) and 4 Ta (1 at 2.98, 1 at 3.00 and 2 at 3.04 Å)", "Ta2": "5 Fe (2 at 2.85, 1 at 2.87 and 2 at 2.92 Å), 7 Al at 2.88 to 2.95 Å and 4 Ta (1 at 3.00, 2 at 3.04 and 1 at 3.11 Å)", "Fe1 and Fe3": "4 Fe at 2.37 to 2.58 Å, 2 Al at 2.45 to 2.47 Å and 6 Ta at 2.85 to 2.89 Å [icosahedron]", "Fe2": "6 Al (2 at 2.42, 2 at 2.50 and 2 at 2.51 Å) and 6 Ta (4 at 2.92 and 2 at 2.94 Å) [icosahedron]", "Al1": "4 Fe (2 at 2.45, 1 at 2.47 and 1 at 2.50 Å), 2 Al at 2.58 Å and 6 Ta at 2.83 to 2.95 Å [icosahedron]", "Al2": "4 Al (1 at 2.41, 1 at 2.54 and 2 at 2.58 Å), 2 Fe at 2.42 and 2.51 Å and 6 Ta (2 at 2.90, 2 at 2.91 and 2 at 2.93 Å) [icosahedron]"}, "lowest_mixture_of_other_formulas": [{"formula": "Fe2TaAl", "space_group": "Fm-3m", "share_of_atoms": 0.571, "formation_energy_eV_per_atom": -0.289, "structure_is_from": "the Materials Project"}, {"formula": "Ta2FeAl3", "space_group": "P6_3/mmc", "share_of_atoms": 0.286, "formation_energy_eV_per_atom": -0.37, "structure_is_from": "OQMD"}, {"formula": "Ta2Al", "space_group": "P4_2/mnm", "share_of_atoms": 0.143, "formation_energy_eV_per_atom": -0.302, "structure_is_from": "the Materials Project"}], "energy_above_that_mixture_meV_per_atom": 9}, "structure": {"cell": {"a": 8.12, "b": 4.953, "c": 8.517}, "sites": [["Ta", "4c", 0.1838, 0, 0], ["Ta", "4c", 0.3085, 0, 0.3315], ["Fe", "2a", 0, 0, 0.4958], ["Fe", "2b", 0.5, 0, 0.8311], ["Fe", "4d", 0, 0.2395, 0.2551], ["Al", "4c", 0.2419, 0, 0.672], ["Al", "4e", 0.5, 0.2438, 0.0767]], "relaxed_in": "r²SCAN", "before_relaxation": {"source": "a calculated one from the Materials Project", "space_group": "Amm2", "cell": {"a": 8.05, "b": 4.951, "c": 8.462}, "sites": [["Ta", "4c", 0.1802, 0, 0], ["Ta", "4c", 0.3034, 0, 0.332], ["Fe", "2a", 0, 0, 0.4964], ["Fe", "2b", 0.5, 0, 0.8317], ["Fe", "4d", 0, 0.2401, 0.2549], ["Al", "4c", 0.2421, 0, 0.6733], ["Al", "4e", 0.5, 0.2424, 0.0771]]}}, "run_times": {"relaxation_and_ground_state": ["The learned potential PET-OMat, first guess at the structure, which DFT may not use (12 atoms): 10 s on 4 vCPUs (AMD EPYC).", "r²SCAN single point, 2 runs (12 atoms): 27 s (75 k-points, spin-polarised) and 32 s (256 k-points, light settings) on 4 vCPUs (Intel Xeon).", "r²SCAN single point, 22 runs (spin-polarised): from 8 s (12 atoms, 256 k-points, light settings) to 60 s (24 atoms, 128 k-points, light settings) on 16 vCPUs, summing to 12 min.", "r²SCAN relaxation, 3 runs (12 atoms, 256 k-points, spin-polarised): from 32 s (5 steps) to 86 s (6 steps) on 16 vCPUs (Intel Xeon), summing to 2.5 min.", "r²SCAN single point with band energies (12 atoms, 480 k-points, bands at 219 k-points, spin-polarised): 2.4 min on 16 vCPUs (Intel Xeon).", "r²SCAN single point with density of states (12 atoms, 108 k-points, 864-point k-mesh for the density of states, spin-polarised): 13 s on 16 vCPUs (AMD EPYC).", "r²SCAN+SOC single point with density of states (12 atoms, 108 k-points, 864-point k-mesh for the density of states): 75 s on 16 vCPUs (Intel Xeon).", "Together these used 4.9 vCPU-hours."]}}